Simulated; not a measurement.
{"formula": "NaSrPaO4", "space_group": "Imma", "property": "spin–orbit splittings at the band edges", "method": {"name": "r²SCAN with spin–orbit coupling", "program": "dft", "known_error": "In our tests on 11 semiconductors with no atom heavier than tellurium, r²SCAN's split-off energies were typically 5% under the measured ones (in Carrier and Wei, arXiv:cond-mat/0403409), while its gaps are usually too narrow, and its spin splittings have had only one test against measurement (Sakano et al., arXiv:1205.3005)."}, "notes": ["The bands, and so the gap, were made self-consistent with spin–orbit coupling, with no atom moved.", "The crystal has an inversion, which with time reversal keeps every level twofold, so no band's spins are split.", "Coordinates of k are in the reciprocal axes of the conventional cell.", "The remaining notes are on the crystal's structure and ground state.", "Few compounds of Pa have been made, so a missing competing phase is likelier than usual.", "Where empty 5f levels set the gap, that in r²SCAN can be far narrower than a hybrid functional's, and we haven't tested it against measurement.", "With spin–orbit coupling a gap in r²SCAN is usually too narrow, so it needn't be nearer the real one than the gap without."], "values": {"r²SCAN_gap_without_the_coupling_eV": 3.63, "r²SCAN_gap_with_the_coupling_eV": 3.44, "valence_top_at": "Γ", "conduction_bottom_at": "zone-boundary point k = (0, 0, 1)", "valence_spin_splitting_meV": 0, "valence_spin_splitting_coefficient_α_eV_Å": 0, "conduction_spin_splitting_meV": 0, "conduction_spin_splitting_coefficient_α_eV_Å": 0}, "structure": {"cell": {"a": 7.135, "b": 7.158, "c": 10.124}, "sites": [["Na", "4e", 0, 0.25, 0.5957], ["Sr", "4a", 0, 0, 0], ["Pa", "4c", 0.25, 0.25, 0.25], ["O", "8h", 0, 0.0556, 0.2454], ["O", "8i", 0.2347, 0.25, 0.0444]], "relaxed_in": "r²SCAN", "starting_structure": "a calculated one from the Alexandria database"}, "ground_state": {"method": "r²SCAN", "program": "dft", "energy_above_hull_meV_per_atom": 93, "magnetic_order": "none"}, "notes_on_the_results": {"notes": ["Without the coupling, neither edge is a threefold level that lies clear of the other bands, so no split-off energy is given."]}, "run_times": {"this_property": ["r²SCAN+SOC single point with band energies (14 atoms, 48 k-points, with a search for the band edges over many further k-points): 9 s on 16 vCPUs (AMD EPYC)."]}}